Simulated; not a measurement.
{"formula": "InV3O9", "space_group": "C2/c", "property": "surface energy and band edges", "of": {"face": "(1 1 -1)", "terminations": ["In2O, with O at 0.40 Å beneath it as cut", "O, with O at 0.18 Å and O at 0.48 Å beneath it as cut"]}, "method": {"name": "r²SCAN on a slab", "program": "dft"}, "notes": ["The cut breaks 8.1 In–O (2.13 to 2.15 Å) and 1.4 V–O (1.76 Å) bonds per nm², for the two new faces together.", "The slab's two sides differ, so its energy and stress are their means, and any pair of numbers is in the order of the terminations.", "The slab is bare and stoichiometric. A learned potential (PET-OMat) chose its cut.", "The remaining notes are on the crystal's structure and ground state.", "In our tests on thirteen oxides of pentavalent V, the gap in r²SCAN was from 13% narrower than the measured one to 30% wider, and more often wider."], "caution": "Some of these results are doubtful; see the notes after them.", "values": {"mean_surface_energy_J_per_m2": null, "ionisation_energy_eV": null, "electron_affinity_eV": null}, "structure": {"cell": {"a": 14.443, "b": 7.193, "c": 10.341, "beta": 125.92}, "sites": [["In", "4c", 0.25, 0.25, 0], ["V", "4e", 0, 0.4651, 0.25], ["V", "8f", 0.1159, 0.1016, 0.1773], ["O", "4a", 0, 0, 0], ["O", "8f", 0.0692, 0.3217, 0.193], ["O", "8f", 0.0967, 0.4039, 0.9025], ["O", "8f", 0.1534, 0.0296, 0.8324], ["O", "8f", 0.2252, 0.1266, 0.1666]], "relaxed_in": "r²SCAN", "starting_structure": "a calculated one from the Alexandria database", "slab": {"atoms": 78, "thickness_A": 17.6, "surface_cell": {"a": 8.07, "b": 9.19, "gamma": 86.4}}}, "ground_state": {"method": "r²SCAN", "program": "dft", "energy_above_hull_meV_per_atom": 2, "magnetic_order": "none"}, "notes_on_the_results": {"notes": ["As cut, the slab has an electric field inside, from a polar cut or from charge that passes between its sides, and it wasn't relaxed. Another termination of this face needn't have one. Such a field tilts a slab's levels, and makes its energy depend on its thickness. So its figures are unreliable, and none is given as a value."], "on_the_method": {"known_error": "None applies, since it gives no value."}}, "run_times": {"this_property": ["The learned potential PET-OMat, first guess at the structure, which DFT may not use (26 atoms): 10 s on 4 vCPUs (AMD EPYC).", "The learned potential PET-OMat, screening and relaxations of candidate slabs, 6 runs: from 3.1 min (at most 128 atoms, 1 face) to 21 min (at most 128 atoms, 13 faces) on 16 vCPUs (AMD EPYC), summing to 52 min.", "r²SCAN single point, 15 runs: from 15 s (52 atoms, 4 k-points, cell with vacuum) to 10 min (130 atoms, 35 k-points, cell with vacuum) on 16 vCPUs (AMD EPYC), summing to 40 min.", "r²SCAN single point, 5 runs (26 atoms): from 18 s (30 k-points) to 24 s (36 k-points) on 4 vCPUs (AMD EPYC), summing to 1.7 min.", "r²SCAN relaxation in a fixed cell, 2 runs (6 k-points, cell with vacuum, 8 steps): 39 s (52 atoms) and 58 s (78 atoms) on 16 vCPUs (AMD EPYC).", "r²SCAN single point with band energies (78 atoms, 6 k-points, bands at 14 k-points, cell with vacuum): 84 s on 16 vCPUs (AMD EPYC).", "r²SCAN single point with band energies, 2 runs (26 atoms, bands at 1 k-point): 12 s (18 k-points) and 13 s (16 k-points) on 4 vCPUs (AMD EPYC).", "HSE06 single point with band energies (26 atoms, 16 k-points, bands at 2 k-points): 30 s on 16 vCPUs (AMD EPYC).", "HSE06 single point (52 atoms, 4 k-points, cell with vacuum): 69 s on 16 vCPUs (AMD EPYC).", "Together these used 26 vCPU-hours.", "These runs were for 5 cuts of its faces together."]}}